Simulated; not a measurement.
{"formula": "Ca3Pt8Au", "space_group": "R3m", "property": "electric field gradients and quadrupole couplings", "method": {"name": "r²SCAN", "program": "dft", "known_error": "These runs use's own PAW data, which differ from the ground state's."}, "notes": ["The gradients are for atoms at rest. Vzz is the tensor's principal value of largest size. A coupling is the size of eQVzz/h, for the isotope's tabulated quadrupole moment Q (Stone, IAEA, INDC(NDS)-0833, 2021). A site's number counts its element's sites in the structure's order.", "Spin–orbit coupling is left out, which can move the gradients at and beside Pt and Au. In our tests it moved some heavy elements' by next to nothing, and Bi's in Bi₂Se₃ by over half."], "values": {"sites": {"Ca1": {"Vzz_1e21_V_per_m2": 0.91, "asymmetry": 0.0, "isotope": "43Ca", "quadrupole_coupling_size_MHz": 0.894, "highest_NQR_line_MHz": 0.192}, "Ca2": {"Vzz_1e21_V_per_m2": 0.06, "asymmetry": 0.0, "isotope": "43Ca", "quadrupole_coupling_size_MHz": 0.057, "highest_NQR_line_MHz": 0.012}, "Ca3": {"Vzz_1e21_V_per_m2": 0.06, "asymmetry": 0.0, "isotope": "43Ca", "quadrupole_coupling_size_MHz": 0.057, "highest_NQR_line_MHz": 0.012}, "Pt1": {"Vzz_1e21_V_per_m2": -14.8, "asymmetry": 0.0}, "Pt2": {"Vzz_1e21_V_per_m2": -29.8, "asymmetry": 0.0}, "Pt3": {"Vzz_1e21_V_per_m2": -23.9, "asymmetry": 0.54}, "Pt4": {"Vzz_1e21_V_per_m2": -22.5, "asymmetry": 0.42}, "Au": {"Vzz_1e21_V_per_m2": -1.18, "asymmetry": 0.0, "Vzz_axis": "along c (towards a neighbouring Ca)", "isotope": "197Au", "quadrupole_coupling_size_MHz": 15.6, "highest_NQR_line_MHz": 7.78}}}, "structure": {"cell": {"a": 5.362, "c": 26.346}, "sites": [["Ca", "3a", 0, 0, 0], ["Ca", "3a", 0, 0, 0.1297], ["Ca", "3a", 0, 0, 0.5122], ["Pt", "3a", 0, 0, 0.3172], ["Pt", "3a", 0, 0, 0.8175], ["Pt", "9b", 0.1673, 0.8327, 0.4006], ["Pt", "9b", 0.1667, 0.8333, 0.9009], ["Au", "3a", 0, 0, 0.6327]], "relaxed_in": "r²SCAN", "starting_structure": "a calculated one from the Alexandria database"}, "ground_state": {"method": "r²SCAN", "program": "dft", "energy_above_hull_meV_per_atom": 3, "magnetic_order": "none"}, "notes_on_the_results": {"notes": ["By Löwdin's projections in the DFT code, Au's d orbitals hold 9.78 electrons, and dxy + dx²−y² − (dxz + dyz)/2 − dz² is 0.00, with z along the axis of Vzz. These counts move charge from anions to cations, so they compare only between sites with like neighbours, and to about 0.03 electron. A positive imbalance makes Vzz more positive, but uneven p orbitals, which aren't counted, often outweigh it.", "The gradient at Pt1, Pt2, Pt3 and Pt4 is what is left of large parts that cancel.", "The gradient at Au is less sure than the known error says. Those of linear gold(I) were 11 to 38% too small, and those of square-planar gold(III) up to 1.9 mm/s off, most of all where the measured one is near zero.", "At Ca1, Ca2, Ca3, Pt1, Pt2, Pt3 and Pt4, a coarser mesh of k-points may change the gradient by up to a quarter, or by 0.04 × 10²¹ V/m² where it is small.", "We haven't compared a gradient at Pt1, Pt2, Pt3 and Pt4 with measurement, so the known error doesn't cover it."]}, "run_times": {"this_property": ["r²SCAN single point with electric field gradients (12 atoms, 864 k-points): 3.4 min on 4 vCPUs (Intel Xeon).", "r²SCAN single point with electric field gradients on a coarser k-mesh as a check (12 atoms, 500 k-points): 48 s on 4 vCPUs (Intel Xeon).", "r²SCAN single point (12 atoms, 500 k-points): 60 s on 4 vCPUs (AMD EPYC).", "Together these used 21 vCPU-minutes."]}}